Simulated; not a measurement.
{"formula": "Hf2ZrNi", "space_group": "P4/mmm", "property": "Bader charges", "method": {"name": "r²SCAN, with Bader's analysis of the density", "program": "our DFT code", "known_error": "In our tests on over 100 crystals, our DFT code's and VASP's mean charges of an element differed by 0.01 e in the median, and by about 0.3 e at most, in perchlorates, where our DFT code's match a calculation with all the electrons."}, "notes": ["A Bader charge is not an oxidation state: in a salt it's usually smaller, and in an alloy it also counts how the atoms share the space.", "Our own script averages the atoms' charges, and gives any maximum of the density on a bond between two like atoms of a non-metal or metalloid to those atoms.", "Electrons between the atoms, as in an electride, count as an atom's unless the density has a maximum there.", "The values leave out spin–orbit coupling."], "structure": {"cell": {"a": 3.188, "c": 7.494}, "sites": [["Hf", "2g", 0, 0, 0.2898], ["Zr", "1c", 0.5, 0.5, 0], ["Ni", "1d", 0.5, 0.5, 0.5]], "relaxed_in": "r²SCAN", "starting_structure": "a calculated one from the Alexandria database"}, "values": {"mean_charges_e": {"Hf": 0.54, "Zr": 0.39, "Ni": -1.46}, "mean_basin_volumes_Å3": {"Hf": 19.1, "Zr": 19.6, "Ni": 18.4}}, "ground_state": {"method": "r²SCAN", "program": "our DFT code", "energy_above_hull_meV_per_atom": 74, "magnetic_order": "none"}, "run_times": {"this_property": ["Our DFT code, r²SCAN single point with Bader charges (4 atoms, 2,700 k-points): 64 s on 4 vCPUs (Intel Xeon)."]}}